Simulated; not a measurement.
{"formula": "Cs2CoPt2Se4", "space_group": "Fmmm", "property": "band gap", "method": {"name": "HSE06, without phonons or spin–orbit coupling, but for the values that name the coupling", "program": "dft", "known_error": "In our tests on 44 magnetic insulators of 3d metals, HSE06 missed the measured gap, mostly an edge of absorption, by 0.7 eV on average, and was usually too wide."}, "notes": ["Whether the gap is direct is judged in the zone of the magnetic cell, which is twice as large as the crystal's primitive cell and folds its bands.", "HSE06 can open a false gap in a magnetic chalcogenide, pnictide or intermetallic compound of V, Cr, Fe, Co or Ni that is really a metal, or make a real gap far too wide: in one of our tests three times the measured one.", "That is with the moments along c, and is only an estimate, since a magnet's band edges may be other states in the two methods.", "The remaining notes are on the crystal's structure and ground state.", "r²SCAN's large moments can open a gap in a chalcogenide or pnictide of Fe, Co or Ni that is really a metal, as FeSe is, though a real gap may also be over twice as wide.", "r²SCAN+rVV10 can choose the wrong magnetic order, or give one to a crystal that really has none."], "caution": "The crystal's structure or ground state is in some doubt; see the notes after the results.", "values": {"band_gap_eV": 1.88, "gap_type": "indirect", "least_direct_gap_eV": 1.98, "band_gap_with_spin_orbit_eV": 1.87}, "structure": {"cell": {"a": 6.671, "b": 10.647, "c": 14.231}, "sites": [["Cs", "8i", 0, 0, 0.3467], ["Co", "4a", 0, 0, 0], ["Pt", "8e", 0.25, 0.25, 0], ["Se", "16m", 0, 0.1651, 0.111]], "relaxed_in": "r²SCAN+rVV10", "starting_structure": "a calculated one, made by putting other elements into a structure from the Materials Project or the Crystallography Open Database and relaxing it with the learned potential PET-OMat"}, "ground_state": {"method": "r²SCAN+rVV10", "program": "dft", "energy_above_hull_meV_per_atom": 34, "band_gap_eV": 0.94, "band_gap_with_spin_orbit_eV": 0.92, "magnetic_order": "antiferromagnetic"}, "notes_on_the_results": {"notes": ["The gap with spin–orbit coupling is HSE06's, less the 0.01 eV that the coupling takes from the gap in r²SCAN+rVV10 on this structure.", "The remaining notes are on the crystal's structure and ground state.", "In its magnetic order, a distortion strains the crystal by up to 2.4% and shifts atoms by up to 0.04 Å, which is averaged out in the structure that is given."]}, "run_times": {"this_property": ["HSE06 single point with band energies (18 atoms, 18 k-points, bands at 9 k-points, spin-polarised): 90 s on 32 vCPUs (Intel Xeon)."]}}